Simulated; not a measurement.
{"formula": "RbNbB2O6", "space_group": "Pmn2_1", "property": "refractive index and optical absorption", "method": {"name": "r²SCAN by independent particles, moved to HSE06's gap, without excitons, local fields, phonons or spin–orbit coupling", "program": "dft", "known_error": "In our tests on 54 crystals with direct gaps over 1.2 eV, it missed the refractive index measured below the gap by 3% on average, while Abbe numbers were about a quarter too high, and absorption near the edge was often only half the measured."}, "notes": ["The onsets share the error of HSE06's gap. In our tests on 35 oxides of early transition metals to which it gave over 4 eV, HSE06's gap was always wider than the measured one, mostly an edge of absorption, by 1.0 eV on average.", "The remaining notes are on the crystal's structure and ground state.", "In a wide-gap oxide of Ti, V, Nb, Ta, Mo or W, the gap in r²SCAN is typically 0 to 15% below the measured edge of absorption, by our tests."], "values": {"refractive_index_at_long_wavelengths": 1.76, "electronic_permittivity": 3.1, "refractive_index_at_589_nm": 1.79, "refractive_index_at_589_nm_by_polarisation": {"along a": 1.78, "along b": 1.81, "along c": 1.79}, "birefringence_at_long_wavelengths": 0.027, "birefringence_at_589_nm": 0.031, "abbe_number": 33, "onset_of_direct_absorption_at_1_per_μm_eV": 5.47, "onset_above_band_gap_eV": 0.64, "onset_of_direct_absorption_at_10_per_μm_eV": 5.81, "direct_absorption_at_589_nm_per_μm": 0, "efficiency_of_an_ideal_solar_cell_0.5_μm_thick_by_direct_absorption_percent": 0.0}, "measured": ["Measured on RbNb(BO3)2 (phase not stated): refractive index 1.802 (at 589 nm, greatest principal value).", "Measured on RbNb(BO3)2 (phase not stated): refractive index 1.757 (at 589 nm, least principal value).", "Measured on RbNb(BO3)2 (phase not stated): refractive index 1.777 (at 589 nm, middle principal value)."], "structure": {"cell": {"a": 7.482, "b": 3.971, "c": 9.471}, "sites": [["Rb", "2a", 0, 0.0467, 0], ["Nb", "2a", 0, 0.3229, 0.3962], ["B", "4b", 0.1652, 0.5172, 0.6837], ["O", "2a", 0, 0.5483, 0.7515], ["O", "2a", 0, 0.8714, 0.3972], ["O", "4b", 0.1811, 0.3862, 0.5525], ["O", "4b", 0.1906, 0.368, 0.2555]], "relaxed_in": "r²SCAN", "starting_structure": "a calculated one from the Materials Cloud three-dimensional crystals database, as copied in the data set Massive Atomic Diversity"}, "ground_state": {"method": "r²SCAN", "program": "dft", "energy_above_hull_meV_per_atom": 0, "magnetic_order": "none"}, "notes_on_the_results": {"notes": ["Every transition is moved up by 1.09 eV, which makes the least direct gap 5.09 eV, as in HSE06. The band gap in HSE06 is 4.84 eV, and without phonons nothing is absorbed between the two.", "The transition across r²SCAN's least direct gap, at Γ, is weak: its Kane energy 2|p|²/m is 0.01 eV, as a mean over polarisations (0.00 along a, 0.00 along b and 0.04 along c). The first transition at that point whose mean Kane energy is 1 eV or more lies 0.70 eV higher.", "Direct absorption that is under 1 per μm, but can still matter in a thick piece, begins at the least direct gap of 5.09 eV.", "Some polarisation reaches 1 per μm at 5.45 eV, and at 5.55 eV all of them do, a spread of 0.10 eV. By axis, it is first reached at 5.45 eV along a, 5.48 eV along b and 5.55 eV along c.", "Up to 12 eV, the mean ε₂, smoothed, has peaks of 6.0 at 6.5 eV, 2.6 at 9.2 eV and 2.4 at 10.2 eV."]}, "run_times": {"this_property": ["HSE06 single point with band energies (20 atoms, 30 k-points, bands at 7 k-points): 46 s on 16 vCPUs (AMD EPYC).", "r²SCAN single point with independent-particle optics, 2 runs (20 atoms, 60 k-points): 31 s (1 k-point for the optics, 45 empty bands) and 6.1 min (71 empty bands) on 4 vCPUs (AMD EPYC).", "Together these used 39 vCPU-minutes."]}}